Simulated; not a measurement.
{"formula": "Cs3Cr2Cl9", "space_group": "P6_3/mmc", "property": "electric field gradients and quadrupole couplings", "method": {"name": "r²SCAN+U+rVV10 (U = 1 eV on Cr)", "program": "dft", "known_error": "In our tests on 74 crystals, none a known magnet or with a U, 83 quadrupole couplings lay typically 10% from the measured ones, but small ones can be far off, and in four salts with nearly degenerate d orbitals Fe's Mössbauer splittings were mostly 1.6 to 3 times too large."}, "notes": ["The gradients are for atoms at rest. Vzz is the tensor's principal value of largest size. A coupling is the size of eQVzz/h, for the isotope's tabulated quadrupole moment Q (Stone, IAEA, INDC(NDS)-0833, 2021). A site's number counts its element's sites in the structure's order.", "The gradients are those of the magnetic state, whose order, uneven filling of the orbitals or slight distortion can give a site a gradient or an asymmetry that the structure's symmetry forbids. Where it makes a site's atoms differ, the largest is given. An NQR line leaves out the hyperfine field of that order, which would split it.", "The remaining notes are on the crystal's structure and ground state.", "In our tests on five chlorides and bromides, the gap in r²SCAN with a U was up to 1.5 eV too narrow.", "r²SCAN+U+rVV10 can choose the wrong magnetic order, or give one to a crystal that really has none."], "structure": {"cell": {"a": 7.155, "c": 17.73}, "sites": [["Cs", "2b", 0, 0, 0.25], ["Cs", "4f", "1/3", "2/3", 0.0771], ["Cr", "4f", "1/3", "2/3", 0.661], ["Cl", "6h", 0.5159, 0.0318, 0.25], ["Cl", "12k", 0.1776, 0.3552, 0.5914]], "relaxed_in": "r²SCAN+U+rVV10 (U = 1 eV on Cr)", "starting_structure": "a measured one from the Crystallography Open Database"}, "values": {"sites": {"Cs1": {"Vzz_1e21_V_per_m2": -2.8, "asymmetry": 0.0, "isotope": "133Cs", "quadrupole_coupling_size_MHz": 0.232, "highest_NQR_line_MHz": 0.05}, "Cs2": {"Vzz_1e21_V_per_m2": 3.98, "asymmetry": 0.0, "isotope": "133Cs", "quadrupole_coupling_size_MHz": 0.33, "highest_NQR_line_MHz": 0.071}, "Cr": {"Vzz_1e21_V_per_m2": -0.14, "asymmetry": 0.08, "isotope": "53Cr", "quadrupole_coupling_size_MHz": 0.507, "highest_NQR_line_MHz": 0.254}, "Cl1": {"Vzz_1e21_V_per_m2": -10.2, "asymmetry": 0.19, "Vzz_axis": "at right angles to c", "isotope": "35Cl", "quadrupole_coupling_size_MHz": 20.2, "highest_NQR_line_MHz": 10.2}, "Cl2": {"Vzz_1e21_V_per_m2": 12.8, "asymmetry": 0.02, "Vzz_axis": "towards a neighbouring Cr", "isotope": "35Cl", "quadrupole_coupling_size_MHz": 25.3, "highest_NQR_line_MHz": 12.7}}}, "ground_state": {"method": "r²SCAN+U+rVV10", "program": "dft", "energy_above_hull_meV_per_atom": 0, "magnetic_order": "antiferromagnetic"}, "notes_on_the_results": {"notes": ["By Löwdin's projections, Cl1's p orbital along the axis of Vzz holds 1.89 electrons, and the two across it 1.76 each on average; Cl2's p orbital along the axis of Vzz holds 1.67 electrons, and the two across it 1.87 each on average. These counts move charge from anions to cations, so they compare only between sites with like neighbours, and to about 0.03 electron. In our tests an imbalance of under 0.2 electron followed the gradient poorly."]}, "run_times": {"this_property": ["r²SCAN+U+rVV10 single point with electric field gradients (56 atoms, 54 k-points, spin-polarised): 2.5 min on 16 vCPUs (AMD EPYC).", "r²SCAN+U+rVV10 single point (56 atoms, 54 k-points, spin-polarised): 4.1 min on 16 vCPUs (AMD EPYC).", "Together these used 1.8 vCPU-hours."]}}